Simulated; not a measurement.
{"formula": "CaZnFe(AsO4)2(O2)", "space_group": "P-1", "property": "band gap", "method": {"name": "HSE06, without phonons or spin–orbit coupling", "program": "dft", "known_error": "In our tests on 44 magnetic insulators of 3d metals, HSE06 missed the measured gap, mostly an edge of absorption, by 0.7 eV on average, and was usually too wide."}, "notes": ["Those differ slightly, which adds to the error of any difference between the runs, and can by itself fail a check.", "Whether the gap is direct is judged in the zone of the magnetic cell, which is twice as large as the crystal's primitive cell and folds its bands.", "Excitations within a partly filled d shell can absorb light far below this gap.", "The remaining notes are on the crystal's structure and ground state.", "r²SCAN+U can choose the wrong magnetic order, or give one to a crystal that really has none."], "caution": "The crystal's structure or ground state is in some doubt; see the notes after the results.", "structure": {"cell": {"a": 5.194, "b": 5.26, "c": 7.41, "alpha": 73.62, "beta": 73.86, "gamma": 76.5}, "sites": [["Ca", "1a", 0, 0, 0], ["Zn", "1g", 0, 0.5, 0.5], ["Fe", "1f", 0.5, 0, 0.5], ["As", "2i", 0.4374, 0.4202, 0.7889], ["O", "2i", 0.0856, 0.0828, 0.4536], ["O", "2i", 0.221, 0.6653, 0.249], ["O", "2i", 0.2772, 0.2736, 1.0039], ["O", "2i", 0.3373, 0.3107, 0.6212], ["O", "2i", 0.3468, 0.7617, 0.7437]], "relaxed_in": "r²SCAN+U (U = 2.5 eV on Fe)", "starting_structure": "a calculated one from the Alexandria database"}, "values": {"band_gap_eV": 2.58, "gap_type": "direct", "least_direct_gap_eV": 2.58, "sizes_of_the_largest_moments_within_atomic_spheres_μB": {"Fe": 4.0, "O": 0.35}}, "ground_state": {"method": "r²SCAN+U", "program": "dft", "energy_above_hull_meV_per_atom": 87, "band_gap_eV": 1.06, "magnetic_order": "antiferromagnetic", "kind_of_order_is_decided_in_this_method": false}, "notes_on_the_results": {"notes": ["The remaining notes are on the crystal's structure and ground state.", "The magnetic order is undecided, since the lowest states are too close to rank with confidence.", "The gap depends on the order: in r²SCAN+U and on the same k-points, another state, with a net moment of 1.0 μB per formula unit, has a gap that is 0.33 eV narrower.", "In its magnetic order, a distortion shifts atoms by up to 0.03 Å, which is averaged out in the structure that is given."]}, "run_times": {"this_property": ["HSE06 single point with band energies (30 atoms, 24 k-points, bands at 4 k-points, spin-polarised): 2.6 min on 16 vCPUs (Intel Xeon).", "PBEsol+U single point (30 atoms, 8 k-points, spin-polarised): 16 s on 4 vCPUs (Intel Xeon).", "PBEsol+U single point (30 atoms, 8 k-points, spin-polarised): 10 s on 16 vCPUs (Intel Xeon).", "HSE06 single point with band energies, 2 runs (30 atoms, 24 k-points, bands at 4 k-points, spin-polarised): 17 to 26 min each on 16 vCPUs (Intel Xeon).", "PBEsol+U search for the lowest filling of the orbitals (30 atoms, 8 k-points, spin-polarised, light settings): 46 s on 4 vCPUs (Intel Xeon).", "Together these used 12 vCPU-hours."]}}